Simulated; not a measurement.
{"subject": "A step of wet etching: the Ga–N bond of Ga(OH)₂(H₂O)–NHGa(OH)₂(H₂O), attacked in water by OH⁻, with 3 further water molecules", "context": "The cluster is a free molecule that stands for one site of GaN, with no lattice to hold it. A metal starts with at most four neighbours here, fewer than it has in many solids, and so may react far more easily than its film. Its levels include its uptake of water, which is taken to be fast, so they aren't like for like with a nonmetal's. It can take up only the case's own few waters, which it shares with any second metal, so it may still have too few. The etchant is met in TMAH, KOH and ammonia baths. Clusters and etchants are crossed systematically, so this needn't be a workable etch, and one step's rate isn't a film's etch rate.", "cluster_smiles": "[OH][Ga]([OH])(<-[OH2])[NH:2][Ga:1]([OH])([OH])<-[OH2]", "etchant_smiles": "[OH-:3]", "numbered_atoms": "1 is the centre, 2 leaves it, and 3 or an atom like it attacks. Protons on N, O, S and halogens are free to move, so the names are of the starting forms.", "total_charge": -1, "method": {"search": "A learned potential (OrbMol-v2), with a correction for the solvent that we fitted to DFT, searched at random for the complexes, intermediates and saddles, with protons passing directly or by way of the other molecules. It kept only paths on which the named etchant breaks the named bond, though a water may bind the centre too, and which leave the cluster's other bonds whole. So an attack by another of the molecules, on another bond or on a capping group may be faster. It also left out structures with a further bridge to a metal, which can be much lower. Most of that search ran on a quicker network that we taught to copy the potential, which then refined the lowest. A second search tried more of the waters on each metal, and other ways of sharing them and their protons, at the minima and saddles of the likelier paths, and a third did so again at those that then seemed to decide the barrier. DFT converged those that seemed clearly lower, and ωB97M-V chose among them. B3LYP-D4 binds each of a metal's ligands about 10 kJ/mol more weakly than ωB97M-V. That, and its liking for H₃O⁺, were then allowed for in choosing those forms, the paths and the side wells. All structures are closed shells, so no path by way of radicals, or of the solid's own electrons and holes, was searched.", "structures_and_vibrations": "B3LYP-D4 in PySCF, in a C-PCM continuum of water with SMD's radii (but at least 2 Å for metals), then converged the lowest candidates, followed each saddle downhill to both its ends by relaxations in short steps, and gave the vibrations, by differences of its forces. Its basis is def2-SVP on H to F, and def2-TZVP on heavier atoms without the main groups' f functions, with diffuse functions on N, chalcogens and halogens. Every structure, vibration and energy here is from DFT or beyond. ", "energies": "Final energies are single points by PySCF, in the def2-TZVPD basis with density fitting, in SMD's continuum of water at 25 °C, with SMD18's radii for Br and I and at least 2 Å for each metal. Elements past Kr have def2's scalar-relativistic core potentials, and there is no other relativity, no spin–orbit coupling and no counterpoise correction. The second continuum is C-PCM, with 1.2 times the van der Waals radii (1.32 Å for H, and at least 2.4 Å for metals) and no surface tensions. The values in a vacuum are on the same structures. There most ions with two or more negative charges don't bind their last electrons, which only the basis holds in. CCSD(T) is a composite estimate of its basis limit in a vacuum, with ωB97M-V's solvation energy added: Hartree–Fock in quadruple zeta, MP2's correlation extrapolated from triple and quadruple zeta (both by PySCF), and Psi4's DLPNO-CCSD(T) less its local MP2 in triple zeta, with its normal cut-offs, but for a tight one on pairs and looser ones on triples. The bases are jun-cc-pV(n+d)Z for H, B to F and Al to Cl, cc-pwCVnZ for the d block, and aug-cc-pwCVnZ less its highest diffuse shell for the heavier p block, with core potentials from Cu on. The d block's outer cores and the heavier p block's d shells are correlated, and other cores are frozen. On 14 small reactions of ours, the local approximation was 0.014 eV (0.6% of their mean size) from canonical CCSD(T) on average, and at most 0.04 eV (3%), and bound every complex a little too weakly.", "charges_and_bond_orders": "Charges, Wiberg's bond orders (both in intrinsic atomic orbitals) and frontier levels are ωB97M-V's in SMD. Atoms are numbered by their lines in that point's own structure, and angles are in degrees.", "free_energies": "A free energy adds to each method's energy the zero-point and thermal terms of a rigid rotor and harmonic oscillator, with Grimme's free-rotor entropy for soft modes, at 1 mol/L. Each state is the lowest arrangement that was found for it, with no symmetry number or entropy of conformers, so values are for one bond. Changes of conformer and of hydrogen bonds, the moves of protons away from an intermediate's centre or within the reactants' and products' complexes, and a metal's uptake of water are all taken to be fast.", "barriers_and_rates": "The barrier is the largest rise in free energy along the path, from the separate reactants, their complex, or any intermediate that is reached before that rise's top. B3LYP-D4, with estimated thermal terms, judges which minima off the path are so reached. But where such a minimum seemed deep enough to raise the barrier, and its way in lay within about 30 kJ/mol of that top, ωB97M-V at 25 °C settles it for all methods. Every method's barrier is along the path that is lowest by ωB97M-V, which needn't be its own lowest. Rates are Eyring's, with no tunnelling or recrossing. The continuum is that of pure water at 25 °C at every temperature, which is a rough stand-in for a hot or concentrated bath, and its own entropy is counted in the energy. Bringing molecules together costs a gas's entropy here, so a barrier from the separate reactants probably grows too fast with temperature, by roughly 15 kJ/mol in 100 K, and these rates give no reliable activation energy."}, "known_errors": "These calculations missed their check against measurements, in every method. On 31 measured rates of molecules in water, ωB97M-V's barriers are 13 kJ/mol (17%) off on average, which is over a hundredfold in rate. It orders 49 of 53 clearly different pairs of molecules' rates rightly, but its differences are about as far off as the measured ones are large. Against 19 etch rates of Si, Ge and their compounds, each taken as one site's barrier, it's 27 kJ/mol (30%) off, and orders only 16 of 21 clear pairs rightly, so it doesn't predict selectivities. Its 22 activation energies are 30 kJ/mol (51%) too low on average. No molecule tested an oxidation, fluoride's attack on Si, or any bond of Si or Ge but Si–O, and nothing tested HfO₂, ZrO₂, a low-k film or any III–V compound but AlN. For metals, ωB97M-V's barriers are 15 kJ/mol (29%) too low on average for eight exchanges on dissolved Al and Ga. Against nine etch rates of metals' oxides they are 44 (54%) too low, and order only 8 of 14 clear pairs rightly. Water's own path also runs in such a bath, so a barrier above water's doesn't mean that this etchant slows the step. In our own tests, three new searches in place of the one, with an earlier and less thorough way of following them up, moved 102 barriers by 4 kJ/mol (6%) on average, 13 of them by over 10, and by at most 26. Converging and vibrating the structures again in a triple-zeta basis on every atom moved 21 smaller cases' barriers by 1.2 kJ/mol (1.4%) on average, and by at most 4. The forces leave out the grid's response. Adding it, on a finer grid, moved 34 structures' free energies by 0.3 kJ/mol on average (0.4% of a typical barrier), and by at most 3.", "separate_reactants": {"about": "The zero of every level is the cluster alone at 1 mol/L, and the etchant together with its waters at 1 mol/L, each in the continuum. The cluster's form has NH₂(Ga)(Ga) and OH(Ga) in place of the named form's NH(Ga)(Ga) and OH₂(Ga), since none was found that is clearly lower by ωB97M-V. Its metal has taken up no more water there, so the other levels include any that it then binds.", "cluster": {"centre": "Ga6", "centre's_charge": 1.39, "centre's_neighbours": [{"atoms": "Ga6–N5", "group": "NH₂(Ga), which leaves", "length_ang": 1.963, "bond_order": 0.54, "charge": -0.96, "hydrogen_bonds_accepted": 0}, {"atoms": "Ga6–O7", "group": "OH₂", "length_ang": 1.975, "bond_order": 0.42, "charge": -0.71, "hydrogen_bonds_accepted": 0, "angle_from_the_leaving_atom": 96}, {"atoms": "Ga6–O8", "group": "OH", "length_ang": 1.833, "bond_order": 0.71, "charge": -0.95, "hydrogen_bonds_accepted": 0, "angle_from_the_leaving_atom": 109}, {"atoms": "Ga6–O9", "group": "OH", "length_ang": 1.825, "bond_order": 0.74, "charge": -0.92, "hydrogen_bonds_accepted": 0, "angle_from_the_leaving_atom": 119}], "highest_filled_eV": -10.765, "lowest_empty_eV": 0.337}, "etchant_with_its_waters": {"molecules": "OH⁻ + 3 H₂O", "highest_filled_eV": -9.85}}, "mechanism": "hydrolysis, in which the metal's uptake of water isn't counted as a step of its own", "lowest_path_found": [{"point": "the reactants' complex", "molecules": "Ga₂H₈NO₆⁻ + 4 H₂O", "free_energy_at_25_C_kJ_per_mol": {"ωB97M-V": -56.8, "PBE0-D3(BJ)": -54.1, "r²SCAN-D4": -57.1, "LC-ωPBE-D3(BJ)": -49.5, "ωB97M-V in C-PCM": -67.0}, "energy_without_thermal_terms_by_ωB97M-V_kJ_per_mol": -143.8, "centre": "Ga6", "centre's_charge": 1.34, "centre's_neighbours": [{"atoms": "Ga6–N5", "group": "NH₂(Ga), which leaves", "length_ang": 1.979, "bond_order": 0.51, "charge": -0.96, "hydrogen_bonds_accepted": 0}, {"atoms": "Ga6–O7", "group": "OH", "length_ang": 1.859, "bond_order": 0.64, "charge": -0.92, "hydrogen_bonds_accepted": 1, "angle_from_the_leaving_atom": 107}, {"atoms": "Ga6–O8", "group": "OH", "length_ang": 1.87, "bond_order": 0.61, "charge": -0.87, "hydrogen_bonds_accepted": 2, "angle_from_the_leaving_atom": 102}, {"atoms": "Ga6–O9", "group": "OH", "length_ang": 1.848, "bond_order": 0.7, "charge": -0.94, "hydrogen_bonds_accepted": 0, "angle_from_the_leaving_atom": 113}]}, {"point": "saddle 1", "what": "Between the two ends of its descents, Ga6–N5 breaks.", "unstable_mode_per_cm": "76i", "that_mode_mostly_changes": ["N5–Ga6"], "free_energy_at_25_C_kJ_per_mol": {"ωB97M-V": 6.4, "PBE0-D3(BJ)": 11.5, "r²SCAN-D4": 3.3, "LC-ωPBE-D3(BJ)": 17.7, "ωB97M-V in C-PCM": -7.4}, "energy_without_thermal_terms_by_ωB97M-V_kJ_per_mol": -73.6, "centre": "Ga6", "centre's_charge": 1.3, "centre's_neighbours": [{"atoms": "Ga6–N5", "group": "NH₂(Ga), which leaves", "length_ang": 2.863, "bond_order": 0.14, "charge": -0.98, "hydrogen_bonds_accepted": 0}, {"atoms": "Ga6–O7", "group": "OH", "length_ang": 1.885, "bond_order": 0.63, "charge": -0.97, "hydrogen_bonds_accepted": 0, "angle_from_the_leaving_atom": 176}, {"atoms": "Ga6–O8", "group": "OH", "length_ang": 1.86, "bond_order": 0.66, "charge": -0.95, "hydrogen_bonds_accepted": 0, "angle_from_the_leaving_atom": 79}, {"atoms": "Ga6–O9", "group": "OH", "length_ang": 1.872, "bond_order": 0.61, "charge": -0.9, "hydrogen_bonds_accepted": 1, "angle_from_the_leaving_atom": 78}, {"atoms": "Ga6–O11", "group": "OH", "length_ang": 1.903, "bond_order": 0.53, "charge": -0.84, "hydrogen_bonds_accepted": 2, "angle_from_the_leaving_atom": 79}]}, {"point": "the products' complex", "molecules": "GaH₆NO₃ + GaH₄O₄⁻ + 3 H₂O", "free_energy_at_25_C_kJ_per_mol": {"ωB97M-V": -60.0, "PBE0-D3(BJ)": -58.6, "r²SCAN-D4": -63.8, "LC-ωPBE-D3(BJ)": -53.0, "ωB97M-V in C-PCM": -75.5}, "energy_without_thermal_terms_by_ωB97M-V_kJ_per_mol": -143.8, "centre": "Ga6", "centre's_charge": 1.33, "centre's_neighbours": [{"atoms": "Ga6–N5", "group": "NH₃(Ga), which leaves", "length_ang": 3.812, "bond_order": 0, "charge": -0.8, "hydrogen_bonds_accepted": 0}, {"atoms": "Ga6–O7", "group": "OH", "length_ang": 1.884, "bond_order": 0.57, "charge": -0.86, "hydrogen_bonds_accepted": 2}, {"atoms": "Ga6–O8", "group": "OH", "length_ang": 1.852, "bond_order": 0.66, "charge": -0.93, "hydrogen_bonds_accepted": 1}, {"atoms": "Ga6–O9", "group": "OH", "length_ang": 1.874, "bond_order": 0.62, "charge": -0.91, "hydrogen_bonds_accepted": 1}, {"atoms": "Ga6–O11", "group": "OH", "length_ang": 1.859, "bond_order": 0.68, "charge": -0.95, "hydrogen_bonds_accepted": 0}]}], "barrier": {"at_25_C_kJ_per_mol": {"ωB97M-V": 63.2, "PBE0-D3(BJ)": 65.5, "r²SCAN-D4": 60.4, "LC-ωPBE-D3(BJ)": 67.2, "ωB97M-V in C-PCM": 59.6}, "range_over_the_methods_kJ_per_mol": 7.6, "that_range_as_percent_of_ωB97M-V's_barrier": 12, "by_ωB97M-V_it_runs": "from the reactants' complex to saddle 1", "its_parts_by_ωB97M-V_kJ_per_mol": {"energy_in_a_vacuum": 88.4, "the_continuum": -18.3, "zero_point_energy": -7.5, "thermal_enthalpy": -0.7, "minus_T_times_entropy": 1.3}, "the_same_rise_by_the_structures'_B3LYP-D4_kJ_per_mol": 68.9}, "rates": [{"celsius": 25, "barrier_by_ωB97M-V_kJ_per_mol": 63.2, "log10_of_the_rate_per_second_with_1_mol_per_L_of_etchant": {"ωB97M-V": 1.7, "PBE0-D3(BJ)": 1.3, "r²SCAN-D4": 2.2, "LC-ωPBE-D3(BJ)": 1.0, "ωB97M-V in C-PCM": 2.4}}, {"celsius": 80, "barrier_by_ωB97M-V_kJ_per_mol": 63.3, "log10_of_the_rate_per_second_with_1_mol_per_L_of_etchant": {"ωB97M-V": 3.5, "PBE0-D3(BJ)": 3.2, "r²SCAN-D4": 3.9, "LC-ωPBE-D3(BJ)": 2.9, "ωB97M-V in C-PCM": 4.0}}], "net_reaction": {"about": "That bond's reaction with the neutral reagent, between separate molecules in the continuum with no explicit water, each at 1 mol/L but for water, which is pure. The form of [OH][Ga]([OH])(<-[OH2])[NH][Ga]([OH])([OH])<-[OH2] that is used has NH₂(Ga)(Ga) and OH(Ga) in place of the named form's NH(Ga)(Ga) and OH₂(Ga), since none was found that is clearly lower by ωB97M-V. The form of [NH2][Ga]([OH])([OH])<-[OH2] that is used has NH₃(Ga) and OH(Ga) in place of the named form's NH₂(Ga) and OH₂(Ga), since none was found that is clearly lower by ωB97M-V. Against eight measured equilibria, ωB97M-V's net reactions are 28 kJ/mol (109%) too favourable for the four in which HF replaces a borate's OH, and 6 (47%) off on average for the rest.", "smiles": "O + [OH][Ga]([OH])(<-[OH2])[NH][Ga]([OH])([OH])<-[OH2] >> [NH2][Ga]([OH])([OH])<-[OH2] + [OH][Ga]([OH])([OH])<-[OH2]", "free_energy_at_25_C_kJ_per_mol": {"ωB97M-V": -13.1, "PBE0-D3(BJ)": -6.6, "r²SCAN-D4": -8.3, "LC-ωPBE-D3(BJ)": -10.7, "CCSD(T)": -15.6, "ωB97M-V in C-PCM": -5.0}, "energy_without_thermal_terms_by_ωB97M-V_kJ_per_mol": 18.6}, "starts_in_the_search": 11362, "series": ["M(OH)₂(H₂O)–NHM(OH)₂(H₂O), in which what changes is the element M", "Ga(OH)₂(H₂O)–NHGa(OH)₂(H₂O) with each etchant"], "structures_ang": {"the separate cluster": ["O -0.517 -1.581 -1.218", "Ga 0.485 -1.435 0.378", "O -0.716 -1.233 1.777", "O 1.844 -2.663 0.526", "N 1.234 0.393 0.251", "Ga -0.198 1.701 -0.057", "O -0.881 0.864 -1.710", "O -1.450 1.530 1.270", "O 0.253 3.384 -0.599", "H -0.039 -2.058 -1.913", "H -1.351 -1.961 1.838", "H 1.505 -3.556 0.693", "H -1.798 1.090 -1.943", "H 1.934 0.441 -0.496", "H -0.809 -0.175 -1.631", "H -1.407 0.604 1.590", "H 0.181 4.025 0.124", "H 1.729 0.631 1.117"], "the reactants' complex": ["O -0.633 1.762 0.784", "Ga -1.100 0.019 1.269", "O -0.794 -0.347 3.067", "O -2.845 -0.261 0.690", "N 0.169 -1.151 0.336", "Ga 1.846 -0.328 -0.316", "O 2.140 1.205 0.694", "O 1.441 0.003 -2.111", "O 3.299 -1.467 -0.219", "O -0.587 1.877 -1.942", "O 1.947 0.140 3.280", "O -0.574 -1.750 -2.873", "O -2.632 -0.010 -2.051", "H -1.119 2.438 1.278", "H -1.326 0.211 3.652", "H -3.194 -1.112 0.995", "H 0.978 -0.041 3.289", "H -0.296 -1.588 -0.468", "H 1.279 1.667 0.769", "H 2.215 0.233 -2.646", "H 3.641 -1.524 0.685", "H 0.410 -1.922 0.968", "H 0.169 1.263 -2.102", "H 2.095 0.542 2.392", "H -0.623 1.938 -0.954", "H 0.192 -1.154 -2.704", "H -1.351 -1.211 -2.601", "H -1.970 0.722 -2.076", "H -2.780 -0.154 -1.084"], "saddle 1": ["O 0.289 2.719 1.675", "Ga -0.655 1.289 0.950", "O -2.504 1.482 0.944", "O -0.156 1.391 -0.956", "N -0.002 -0.358 1.587", "Ga 1.502 -1.763 -0.402", "O 2.375 -2.727 -1.767", "O 2.244 -2.439 1.165", "O -0.260 -2.221 -0.841", "O 2.856 1.690 1.278", "O 2.003 0.034 -0.776", "O -3.863 -0.034 -0.805", "O -1.568 -0.367 -2.302", "H 0.136 3.544 1.191", "H -2.771 2.402 0.793", "H 0.753 0.919 -0.993", "H -0.752 0.804 -1.525", "H 0.629 -0.202 2.376", "H 3.333 -2.588 -1.737", "H 1.823 -2.014 1.925", "H -1.085 -1.107 -1.841", "H -0.814 -2.112 -0.055", "H 2.005 2.149 1.468", "H 2.594 0.055 -1.543", "H 2.617 1.065 0.556", "H -4.153 -0.833 -0.341", "H -3.388 0.510 -0.117", "H -2.442 -0.324 -1.844", "H -0.748 -0.963 1.939"], "the products' complex": ["O -3.807 0.333 -0.960", "Ga -2.162 0.496 -0.121", "O -0.814 1.179 -1.181", "O -2.369 1.602 1.359", "N -1.578 -1.293 0.533", "Ga 2.154 -0.661 0.082", "O 1.128 -0.757 -1.496", "O 1.022 -0.755 1.544", "O 3.061 0.978 0.152", "O 0.136 1.808 2.432", "O 3.285 -2.135 0.009", "O -0.620 -2.761 -1.855", "O 1.051 2.825 -0.005", "H -3.736 -0.167 -1.787", "H -0.136 0.487 -1.370", "H -0.813 1.715 2.165", "H -3.122 1.341 1.909", "H -1.459 -1.954 -0.251", "H 1.674 -0.617 -2.283", "H 0.778 0.134 1.883", "H 3.739 1.039 -0.538", "H -2.234 -1.700 1.205", "H 0.526 2.283 1.661", "H -0.643 -1.197 0.990", "H 3.858 -2.177 0.789", "H -1.152 -2.523 -2.629", "H 0.059 -2.036 -1.778", "H 1.834 2.217 -0.009", "H 0.339 2.296 -0.447"]}, "run_times": ["search by a learned potential (OrbMol-v2) plus a model of solvation (29 atoms): 653 s on 32 vCPUs (AMD EPYC).", "convergence of saddles, with the descents to their ends, by B3LYP-D4 in C-PCM water, in PySCF (29 atoms): 718 s on 16 vCPUs (AMD EPYC).", "relaxation of the lowest candidates by B3LYP-D4 in C-PCM water, in PySCF, 2 runs (29 atoms): 473 to 551 s each on 16 vCPUs (AMD EPYC).", "search by a learned potential (OrbMol-v2) plus a model of solvation, 10 runs (11 to 29 atoms): 32 to 1,041 s each on 16 vCPUs (AMD EPYC, Intel Xeon).", "vibrations by B3LYP-D4 in C-PCM water, in PySCF, 3 runs (29 atoms): 910 to 1,112 s each on 32 vCPUs (Intel Xeon).", "def2-TZVPD single points in PySCF, in four functionals in SMD water, and in ωB97M-V also in C-PCM and a vacuum, 3 runs (29 atoms): 681 to 802 s each on 8 vCPUs (AMD EPYC).", "relaxation of the lowest candidates by B3LYP-D4 in C-PCM water, in PySCF (18 atoms): 242 s on 8 vCPUs (Intel Xeon).", "vibrations by B3LYP-D4 in C-PCM water, in PySCF (18 atoms): 504 s on 16 vCPUs (AMD EPYC).", "relaxation of the lowest candidates by B3LYP-D4 in C-PCM water, in PySCF, 4 runs (3 to 11 atoms): 17 to 157 s each on 4 vCPUs (AMD EPYC, Intel Xeon).", "vibrations by B3LYP-D4 in C-PCM water, in PySCF, 4 runs (3 to 11 atoms): 7 to 186 s each on 4 vCPUs (AMD EPYC).", "search by a learned potential (OrbMol-v2) plus a model of solvation, 2 runs (3 to 10 atoms): 10 to 220 s each on 4 vCPUs (AMD EPYC).", "def2-TZVPD single points in PySCF, in four functionals in SMD water, and in ωB97M-V also in C-PCM and a vacuum, 5 runs (3 to 18 atoms): 18 to 418 s each on 4 vCPUs (AMD EPYC)."]}